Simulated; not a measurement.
{"formula": "Cs2PtHgH6", "space_group": "P-3m1", "property": "spin–orbit splittings at the band edges", "method": {"name": "r²SCAN with spin–orbit coupling", "program": "dft", "known_error": "In our tests on 11 semiconductors with no atom heavier than tellurium, r²SCAN's split-off energies were typically 5% under the measured ones (in Carrier and Wei, arXiv:cond-mat/0403409), while its gaps are usually too narrow, and its spin splittings have had only one test against measurement (Sakano et al., arXiv:1205.3005)."}, "notes": ["The bands, and so the gap, were made self-consistent with spin–orbit coupling, with no atom moved.", "The crystal has an inversion, which with time reversal keeps every level twofold, so no band's spins are split.", "The remaining notes are on the crystal's structure and ground state.", "The gap in r²SCAN is typically 20 to 30% too narrow, by our tests.", "With spin–orbit coupling a gap in r²SCAN is usually too narrow, so it needn't be nearer the real one than the gap without."], "structure": {"cell": {"a": 6.03, "c": 8.072}, "sites": [["Cs", "2d", "1/3", "2/3", 0.1859], ["Pt", "1a", 0, 0, 0], ["Hg", "1b", 0, 0, 0.5], ["H", "6i", 0.1284, 0.8716, 0.8828]], "relaxed_in": "r²SCAN", "starting_structure": "a calculated one from the Alexandria database"}, "values": {"r²SCAN_gap_without_the_coupling_eV": 2.82, "r²SCAN_gap_with_the_coupling_eV": 2.69, "valence_top_at": "H", "conduction_bottom_at": "L", "valence_spin_splitting_meV": 0, "valence_spin_splitting_coefficient_α_eV_Å": 0, "conduction_spin_splitting_meV": 0, "conduction_spin_splitting_coefficient_α_eV_Å": 0}, "ground_state": {"method": "r²SCAN", "program": "dft", "energy_above_hull_meV_per_atom": 74, "magnetic_order": "none"}, "notes_on_the_results": {"notes": ["Without the coupling, neither edge is a threefold level that lies clear of the other bands, so no split-off energy is given."]}, "run_times": {"this_property": ["r²SCAN+SOC single point with band energies (10 atoms, 36 k-points, with a search for the band edges over many further k-points): 11 s on 16 vCPUs (Intel Xeon)."]}}